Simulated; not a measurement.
{"formula": "SiC", "space_group": "R3m", "property": "band gap", "method": {"name": "HSE06, without phonons or spin–orbit coupling, but for the values that name the coupling", "program": "dft", "known_error": "In our tests on 150 semiconductors to which it gave 1 to 4 eV, HSE06 missed the measured gap by 0.3 eV on average, and was up to about 1 eV too narrow in ionic ones."}, "notes": ["Coordinates of k are in the reciprocal axes of the conventional cell.", "The remaining notes are on the crystal's structure and ground state.", "A crystal with this formula and space group has been made, but this one began from another, predicted structure, and needn't have the same arrangement of atoms."], "structure": {"cell": {"a": 3.078, "c": 188.875}, "sites": [["Si", "3a", 0, 0, 0], ["Si", "3a", 0, 0, 0.0267], ["Si", "3a", 0, 0, 0.0534], ["Si", "3a", 0, 0, 0.08], ["Si", "3a", 0, 0, 0.1333], ["Si", "3a", 0, 0, 0.1733], ["Si", "3a", 0, 0, 0.2133], ["Si", "3a", 0, 0, 0.2666], ["Si", "3a", 0, 0, 0.2933], ["Si", "3a", 0, 0, 0.32], ["Si", "3a", 0, 0, 0.3734], ["Si", "3a", 0, 0, 0.4267], ["Si", "3a", 0, 0, 0.4533], ["Si", "3a", 0, 0, 0.48], ["Si", "3a", 0, 0, 0.5333], ["Si", "3a", 0, 0, 0.56], ["Si", "3a", 0, 0, 0.5867], ["Si", "3a", 0, 0, 0.64], ["Si", "3a", 0, 0, 0.68], ["Si", "3a", 0, 0, 0.7334], ["Si", "3a", 0, 0, 0.7733], ["Si", "3a", 0, 0, 0.8267], ["Si", "3a", 0, 0, 0.8533], ["Si", "3a", 0, 0, 0.9067], ["Si", "3a", 0, 0, 0.9467], ["C", "3a", 0, 0, 0.01], ["C", "3a", 0, 0, 0.0367], ["C", "3a", 0, 0, 0.0633], ["C", "3a", 0, 0, 0.09], ["C", "3a", 0, 0, 0.1434], ["C", "3a", 0, 0, 0.1834], ["C", "3a", 0, 0, 0.2233], ["C", "3a", 0, 0, 0.2766], ["C", "3a", 0, 0, 0.3033], ["C", "3a", 0, 0, 0.33], ["C", "3a", 0, 0, 0.3834], ["C", "3a", 0, 0, 0.4367], ["C", "3a", 0, 0, 0.4633], ["C", "3a", 0, 0, 0.49], ["C", "3a", 0, 0, 0.5433], ["C", "3a", 0, 0, 0.57], ["C", "3a", 0, 0, 0.5967], ["C", "3a", 0, 0, 0.65], ["C", "3a", 0, 0, 0.69], ["C", "3a", 0, 0, 0.7434], ["C", "3a", 0, 0, 0.7834], ["C", "3a", 0, 0, 0.8367], ["C", "3a", 0, 0, 0.8633], ["C", "3a", 0, 0, 0.9167], ["C", "3a", 0, 0, 0.9567]], "relaxed_in": "r²SCAN", "starting_structure": "a calculated one from the Materials Project"}, "values": {"band_gap_eV": 2.86, "gap_type": "indirect", "valence_top_at": "Γ", "conduction_bottom_at": "zone-boundary point k = (0, 0.5, 1)", "least_direct_gap_eV": 4.09, "least_direct_gap_at": "zone-boundary point k = (0.5, 0, 0.5)", "band_gap_with_spin_orbit_eV": 2.86}, "measured": ["Measured on SiC (4H, P63mc): band gap 3.27 eV (indirect).", "Measured on SiC (4H, P63mc): band gap 3.26 eV (indirect).", "Measured on SiC (α, P63mc): band gap 3.03 eV (0 K).", "Measured on SiC (cubic, F-43m): smallest direct gap 6.0 eV (300 K).", "Measured on SiC (3C, F-43m): smallest direct gap 6.0 eV (298 K)."], "ground_state": {"method": "r²SCAN", "program": "dft", "energy_above_hull_meV_per_atom": 0, "band_gap_eV": 2.33, "magnetic_order": "none"}, "notes_on_the_results": {"notes": ["Spin–orbit coupling doesn't change the gap in r²SCAN on this structure, and so is taken not to change HSE06's."]}, "run_times": {"this_property": ["HSE06 single point with band energies (50 atoms, 64 k-points, bands at 2 k-points): 3.2 min on 32 vCPUs (Intel Xeon).", "r²SCAN+SOC single point with band energies (50 atoms, 64 k-points, with a search for the band edges over many further k-points): 3.5 min on 16 vCPUs (Intel Xeon).", "Together these used 2.7 vCPU-hours.", "Of these, the runs added for a study of the band edges with spin–orbit coupling (methods run: r²SCAN+SOC) used 57 vCPU-minutes.", "A calculation may also rest on runs that weren't added for it."]}}